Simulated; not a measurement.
{"formula": "CsHg2InCl8", "space_group": "P-1", "property": "orbital make-up of the electronic states", "method": {"name": "r²SCAN+rVV10, with Löwdin's projections of the states", "program": "our DFT code", "known_error": "In our tests on 61 crystals, our DFT code and VASP agreed within 0.05 eV on a centre and 1 point on a share nine times in ten, but another choice of orbitals often changes a share by 10 to 60% of itself, and typically moves a centre by 0.1 eV, or by 0.3 for an early metal's d and 0.7 for a metal's p."}, "notes": ["Our DFT code projects the states on free atoms' orbitals, made orthogonal by Löwdin's method, and our own script averages over energy, so counts and shares are approximate.", "A shell's centre is the mean energy of the middle 80% of its filled states, over all its element's atoms, and its marks are the means around their 10% and 90% points. Its count includes its share of the bonds, so a formally empty shell has one too.", "Energies are from the valence-band top, and states are counted down to −17 eV. A shell may have gaps between its marks, so its centre is a mean and needn't be a level. Weight in a distant band can pull a mark far out, and the centre too.", "The shares of the highest filled and the lowest empty state are means over any states that are degenerate with them. Those within 0.3 eV can differ, since a flatter band nearby can outweigh that state.", "The empty d shell of Cs isn't projected on, so the other atoms' shares take in part of that weight.", "These states are calculated without spin–orbit coupling, which would split Cs 5p, Hg 5d and In 5p.", "The remaining notes are on the crystal's structure and ground state.", "The gap of a halide in r²SCAN+rVV10 is typically 25 to 35% too narrow, by our tests."], "caution": "Some of these results are doubtful; see the notes after them.", "values": {"filled_shells": {"Cs 5p": {"electrons_per_atom": 6.0, "centre_eV": -6.01, "lower_mark_eV": -6.1, "upper_mark_eV": -5.7}, "Hg 5d": {"electrons_per_atom": 9.9, "centre_eV": -5.42, "lower_mark_eV": -6.2, "upper_mark_eV": -3.8}, "In 5s": {"electrons_per_atom": 0.8, "centre_eV": -6.19, "lower_mark_eV": -14.3, "upper_mark_eV": -3.6}, "In 5p": {"electrons_per_atom": 1.4, "centre_eV": null, "lower_mark_eV": null, "upper_mark_eV": -1.8}, "Cl 3p": {"electrons_per_atom": 5.5, "centre_eV": -1.48, "lower_mark_eV": -3.9, "upper_mark_eV": -0.3}}, "shares_within_0.3_eV_of_the_valence_band_top_percent": {"Cl 3p": 94, "Hg 5d": 3, "the rest": 2}, "shares_within_0.3_eV_of_the_conduction_band_bottom_percent": {"Cl 3p": 32, "In 5s": 9, "Hg 5d": 4, "the rest": 55}, "shares_of_the_highest_filled_state_percent": {"Cl 3p": 94, "Hg 5d": 4, "the rest": 2}, "shares_of_the_lowest_empty_state_percent": {"Cl 3p": 29, "In 5s": 10, "Hg 5d": 4, "the rest": 57}}, "structure": {"cell": {"a": 6.41, "b": 6.777, "c": 8.669, "alpha": 108.67, "beta": 95.71, "gamma": 99.11}, "sites": [["Cs", "1a", 0, 0, 0], ["Hg", "2i", 0.4605, 0.3138, 0.7592], ["In", "1g", 0, 0.5, 0.5], ["Cl", "2i", 0.094, 0.5572, 0.2375], ["Cl", "2i", 0.2399, 0.8382, 0.6605], ["Cl", "2i", 0.306, 0.2816, 0.4909], ["Cl", "2i", 0.4595, 0.7395, -0.0134]], "relaxed_in": "r²SCAN+rVV10", "starting_structure": "a calculated one from the Alexandria database"}, "ground_state": {"method": "r²SCAN+rVV10", "program": "our DFT code", "energy_above_hull_meV_per_atom": 63, "magnetic_order": "none"}, "notes_on_the_results": {"notes": ["Part of In 5p lies far down, among the s bands, which pull its lower mark down to −14.3 eV, and can pull its centre too, which comes out at −7.27 eV, so neither is given as a value.", "The highest energy at which Cs 5p holds most of the states is −5.87 eV, and the next band begins 0.05 eV above that.", "The rest of the states lies in shells that aren't named, such as most elements' outer s, or in no orbital, as between the atoms. At the conduction-band bottom it is so large that the named shells are a poor description. Most metals' empty p shells aren't projected on, so their neighbours' counts and shares take in part of that weight."]}, "run_times": {"this_property": ["Our DFT code, r²SCAN+rVV10 single point with density of states (12 atoms, 48 k-points, 567-point k-mesh for the density of states): 92 s on 16 vCPUs (Intel Xeon)."]}}